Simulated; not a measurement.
{"formula": "RaLa2F8", "space_group": "C2/m", "property": "band gap", "method": {"name": "HSE06, without phonons or spin–orbit coupling, but for the values that name the coupling", "program": "dft"}, "notes": ["The change that spin–orbit coupling makes to the gap is from HSE06 made self-consistent with it.", "The remaining notes are on the crystal's structure and ground state.", "Nearly all the compounds of Ra from which the hull is built are copies of like elements' compounds, so a missing competing phase is likelier than usual."], "structure": {"cell": {"a": 7.394, "b": 11.145, "c": 4.479, "beta": 100.75}, "sites": [["Ra", "2a", 0, 0, 0], ["La", "4h", 0, 0.3238, 0.5], ["F", "4g", 0, 0.2504, 0], ["F", "4i", 0.3831, 0, 0.2129], ["F", "8j", 0.1856, 0.1379, 0.5626]], "relaxed_in": "r²SCAN", "starting_structure": "a guess, made by putting other elements into another crystal's structure, with its cell estimated from like compounds, by learned potentials and a fit to DFT's volumes"}, "values": {"band_gap_eV": 9.03, "gap_type": "direct", "valence_top_at": "Γ", "conduction_bottom_at": "Γ", "least_direct_gap_eV": 9.03, "band_gap_with_spin_orbit_eV": 8.99, "least_direct_gap_with_spin_orbit_eV": 8.99}, "ground_state": {"method": "r²SCAN", "program": "dft", "energy_above_hull_meV_per_atom": 13, "band_gap_eV": 7.37, "band_gap_with_spin_orbit_eV": 7.28, "magnetic_order": "none"}, "notes_on_the_results": {"on_the_method": {"known_error": "In our tests on 19 halides to which it gave over 6 eV, HSE06 was 2 eV narrower than the measured gap on average."}}, "run_times": {"this_property": ["HSE06 single point with band energies, 2 runs (11 atoms): 9 s (30 k-points, bands at 5 k-points) and 13 s (24 k-points, bands at 1 k-point) on 16 vCPUs.", "HSE06+SOC single point with band energies (11 atoms, 24 k-points, bands at 1 k-point): 5.6 min on 32 vCPUs (AMD EPYC).", "Together these used 3.1 vCPU-hours."]}}